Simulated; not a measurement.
{"formula": "CaYCu3", "space_group": "Cmcm", "property": "orbital make-up of the electronic states", "method": {"name": "r²SCAN, with Löwdin's projections of the states", "program": "our DFT code", "known_error": "In our tests on 61 crystals, our DFT code and VASP agreed within 0.05 eV on a centre and 1 point on a share nine times in ten, but another choice of orbitals often changes a share by 10 to 60% of itself, and typically moves a centre by 0.1 eV, or by 0.3 for an early metal's d and 0.7 for a metal's p."}, "notes": ["Our DFT code projects the states on free atoms' orbitals, made orthogonal by Löwdin's method, and our own script averages over energy, so counts and shares are approximate.", "A shell's centre is the mean energy of the middle 80% of its filled states, over all its element's atoms, and its marks are the means around their 10% and 90% points. Its count includes its share of the bonds, so a formally empty shell has one too.", "Energies are from the Fermi level, and states are counted down to −12 eV, or −17 for Y 4d. A shell may have gaps between its marks, so its centre is a mean and needn't be a level. Weight in a distant band can pull a mark far out, and the centre too.", "Densities of states are of both spins, and are converged to about 5%, except beside narrow peaks and in dips. Those at the Fermi level are averaged over about 0.1 eV, so beside a steep edge they take in its tail.", "The empty d shell of Ca is projected on for the shares, and not for the counts.", "The d shells of Ca and Y are wide enough to take in part of the neighbours' states, so their weight in the filled states and at the Fermi level can be too high."], "caution": "Some of these results are doubtful; see the notes after them.", "structure": {"cell": {"a": 3.767, "b": 25.708, "c": 4.219}, "sites": [["Ca", "4c", 0, 0.2011, 0.25], ["Y", "4c", 0, 0.9316, 0.25], ["Cu", "4c", 0, 0.3384, 0.25], ["Cu", "4c", 0, 0.5222, 0.25], ["Cu", "4c", 0, 0.6144, 0.25]], "relaxed_in": "r²SCAN", "starting_structure": "a calculated one from the Alexandria database"}, "values": {"filled_shells": {"Y 4d": {"electrons_per_atom": 2.2, "centre_eV": -2.36, "lower_mark_eV": -4.7, "upper_mark_eV": -0.2}, "Cu 3d": {"electrons_per_atom": 9.8, "centre_eV": -3.2, "lower_mark_eV": -4.0, "upper_mark_eV": -2.4}}, "states_at_the_fermi_level_per_eV_per_atom": 0.63, "mean_states_per_eV_per_atom_in_ranges_from_the_fermi_level": {"−1.5 to 0 eV": 0.44, "−0.3 to 0 eV": 0.54, "0 to 0.3 eV": 0.65, "0 to 1.5 eV": 0.76}, "shares_at_the_fermi_level_percent": {"Y 4d": 36, "Ca 3d": 16, "Cu 3d": 7, "the rest": 41}, "states_at_the_fermi_level_per_eV_per_atom_of_its_element": {"Ca 3d": 0.52, "Y 4d": 1.14, "Cu 3d": 0.074}}, "ground_state": {"method": "r²SCAN", "program": "our DFT code", "energy_above_hull_meV_per_atom": 30, "magnetic_order": "none"}, "notes_on_the_results": {"notes": ["Within 1.5 eV of the Fermi level the density of states, per eV and atom and averaged over about 0.1 eV, is highest (0.85) at +0.70 eV. Within 1.5 eV of the Fermi level it is lowest (0.36) at −1.05 eV.", "The rest of the states lies in shells that aren't named, such as most elements' outer s, or in no orbital, as between the atoms. At the Fermi level it is so large that the named shells are a poor description. Most metals' empty p shells aren't projected on, so their neighbours' counts and shares take in part of that weight."]}, "run_times": {"this_property": ["Our DFT code, r²SCAN single point with density of states, 2 runs (10 atoms, 900 k-points, 5,184-point k-mesh for the density of states): 79 to 99 s each on 16 vCPUs (AMD EPYC).", "Of these, the runs added for the analysis of the shells (methods run: r²SCAN) used 26 vCPU-minutes.", "Of these, the runs added for the analysis of the Fermi level (methods run: r²SCAN) used 21 vCPU-minutes.", "A calculation may also rest on runs that weren't added for it."]}}